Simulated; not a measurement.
{"material": "amorphous C₇₈H₁₆Si₆ at 2.163 g/cm³", "nominal_atomic_percent": {"C": 78.0, "H": 16.0, "Si": 6.0}, "how_its_cells_were_made": "Learned potentials (NEPs) cooled 6 melts of about 113 atoms (starting temperature 4000 K) at 35 to 140 K/ps, at the stated density. Of several coolings of each, the amorphous one of lowest energy was annealed by the learned potential PET-MAD. The amorphous ones were 6 from NEP89. VASP, in r²SCAN+rVV10 without spin, then relaxed each glass's atoms at 0 K. Springs hindered gas molecules from forming while it was hot. The density is an input. So fast a quench leaves far more dangling bonds than a real film has, and the composition may really crystallise or unmix.", "cell": "Number 3 of 6. One cell's values scatter about the glass's.", "atoms_in_the_cell": {"C": 87, "H": 18, "Si": 6}, "structure": {"method": "A learned potential's quench, last relaxed in r²SCAN+rVV10 by our DFT code.", "cubic_cell_side_angstrom": 9.815, "positions_angstrom": {"C": [[7.59, 3.45, 8.77], [4.01, 1.99, 3.42], [5.47, 0.92, 0.59], [2.95, 3.2, 1.72], [1.51, 2.65, 8.31], [4.74, 8.45, 5.87], [9.27, 0.43, 4.13], [6.95, 1.02, 7.7], [3.95, 3.27, 8.5], [6.01, 5.38, 2.03], [8.26, 4.72, 8.98], [1.64, 8.35, 2.97], [4.92, 7.33, 6.73], [0.62, 7.24, 8.18], [9.16, 4.76, 0.22], [8.42, 6.48, 6.97], [6.25, 3.31, 3.42], [0.79, 3.43, 3.98], [1.66, 2.67, 6.04], [2.96, 7.22, 4.69], [2.11, 3.57, 0.69], [6.48, 9.62, 7.15], [4.33, 0.89, 4.23], [1.32, 2.53, 9.77], [2.53, 3.79, 6.35], [4.68, 3.33, 3.41], [6.91, 7.71, 2.37], [8.45, 9.57, 1.85], [1.86, 5.0, 0.24], [2.45, 9.49, 3.07], [7.32, 4.31, 5.56], [6.59, 3.24, 4.91], [4.31, 5.46, 0.27], [6.39, 6.21, 8.54], [8.34, 5.29, 4.9], [8.96, 0.88, 2.79], [2.01, 5.05, 5.59], [4.71, 4.91, 1.52], [4.04, 3.96, 2.22], [5.97, 7.36, 7.7], [1.95, 7.15, 3.67], [1.21, 5.98, 3.39], [3.53, 9.53, 4.03], [2.22, 0.79, 2.21], [3.75, 8.39, 4.85], [6.19, 6.78, 1.72], [3.0, 1.93, 2.44], [6.5, 3.45, 7.76], [6.06, 2.16, 5.69], [3.91, 1.88, 8.61], [7.62, 5.52, 7.82], [0.8, 5.56, 6.35], [2.99, 6.03, 0.31], [7.8, 1.07, 8.87], [5.31, 5.27, 9.0], [3.52, 8.4, 9.78], [9.01, 7.44, 7.89], [0.11, 6.12, 2.39], [0.2, 0.98, 6.52], [2.51, 3.76, 7.91], [6.44, 2.16, 7.08], [1.07, 1.98, 7.13], [5.51, 9.63, 6.1], [9.14, 2.19, 2.35], [9.59, 3.35, 3.04], [0.41, 5.68, 0.74], [0.13, 1.21, 5.13], [3.07, 6.17, 5.6], [1.63, 4.71, 4.13], [1.13, 5.88, 7.74], [6.84, 4.56, 2.74], [6.83, 8.44, 7.83], [8.19, 8.31, 8.52], [7.0, 9.11, 1.94], [9.06, 8.82, 4.35], [7.11, 4.46, 6.9], [5.18, 4.02, 8.5], [4.31, 0.92, 9.59], [5.33, 0.97, 5.28], [2.62, 7.35, 0.25], [9.31, 5.74, 6.0], [1.0, 2.38, 4.87], [1.82, 4.98, 8.51], [4.05, 6.23, 6.56], [5.83, 9.65, 1.44], [8.13, 2.33, 9.29], [3.23, 9.72, 9.71]], "H": [[4.41, 3.9, 4.31], [8.0, 8.54, 4.41], [7.51, 7.38, 3.21], [4.98, 9.01, 1.66], [1.24, 7.99, 7.65], [3.56, 3.6, 6.01], [9.47, 0.21, 7.04], [4.14, 5.42, 7.25], [9.6, 8.43, 5.21], [7.74, 6.2, 4.72], [5.54, 7.15, 0.95], [4.55, 8.13, 9.55], [2.57, 4.44, 3.62], [6.59, 2.39, 2.93], [6.85, 6.66, 9.43], [7.69, 7.0, 6.35], [3.12, 1.43, 8.03], [6.11, 1.78, 0.49]], "Si": [[9.35, 2.91, 0.65], [9.67, 8.13, 2.45], [0.76, 7.45, 0.21], [1.51, 0.65, 0.44], [8.65, 4.92, 3.08], [8.86, 9.59, 9.75]]}}, "density": {"method": "It's an input.", "g_per_cm3": 2.16}, "pressure": {"method": "The static pressure at that density, in r²SCAN+rVV10 by our DFT code.", "known_error": "It was within 1.5 GPa of VASP's in 19 films. It depends on the quench, and isn't a prediction of a deposited film's stress.", "gpa": 0.0}, "thermal_conductivity": {"method": "Calculated by the harmonic theory of Allen and Feldman, in r²SCAN+rVV10 without spin, by our plane-wave PAW DFT code. That relaxed the cell's atoms again at its volume, to 0.003 eV/Å, and found its force constants by perturbation theory, at 500 eV and the k-point (¼, ¼, ¼). They were interpolated to 4×4×4 wavevectors. The long-ranged forces of the Born charges are left out in this cell, where the filled and empty levels at that k-point, which may be a defect's, lie within 0.5 eV, and the levels there are smeared by 0.05 eV. A mode's diffusivity sums its couplings to the others by the heat flux, and we gave that sum's delta function a Gaussian's standard deviation of 2.5 meV, which is four spacings of the lower half of the modes. The modes have Bose–Einstein statistics, and the structure is frozen at every temperature. Anharmonicity, the long free paths of sound waves, any electrons' heat and a film's interfaces are left out.", "known_error": "It failed its check, and can read far too low. For 17 films of silicon nitride, silicon and carbon at room temperature, it gave a median 0.7 of the measured value, and 0.4 to 1.0 for eight in ten. It told them apart no better than one constant does. Hydrogenated silicon came out at a third of the measured value, and a bulk diamond-like carbon at under a tenth. Three carbon films read 0.8 to 1.5 at room temperature, and 0.4 to 0.9 at 100 K.", "cautions": ["Some of these results are doubtful; see the notes after them."], "at_300_k_w_per_m_k": 1.4, "along_x_y_and_z_at_300_k_w_per_m_k": [1.23, 1.75, 1.2], "by_temperature_w_per_m_k": {"100 K": 0.425, "150 K": 0.725, "200 K": 0.992, "250 K": 1.21, "300 K": 1.4, "400 K": 1.66, "500 K": 1.83, "600 K": 1.94}, "notes_on_the_results": {"cautions": ["In this cell, halving or doubling the Gaussian changes the value at 100 K by 14%."]}}, "run_times": ["r²SCAN+rVV10 relaxation, perturbation theory and Allen–Feldman sums in our DFT code (111 atoms): 382 s on 16 vCPUs (AMD EPYC)."]}